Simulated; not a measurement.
{"formula": "CsSrYCl6", "space_group": "P312", "property": "refractive index and optical absorption", "method": {"name": "r²SCAN+rVV10 by independent particles, moved to HSE06's gap, without excitons, local fields, phonons or spin–orbit coupling", "program": "dft", "known_error": "In our tests on 54 crystals with direct gaps over 1.2 eV, it missed the refractive index measured below the gap by 3% on average, while Abbe numbers were about a quarter too high, and absorption near the edge was often only half the measured."}, "notes": ["The onsets rest on HSE06's gap, which is too narrow in such halides, and leave out excitons, which lower a real edge and so take back part of that error. In our tests on five, that gap lay from 1.5 eV under the measured edge of absorption to 0.3 above it.", "The remaining notes are on the crystal's structure and ground state.", "The gap of a halide in r²SCAN+rVV10 is typically 25 to 35% too narrow, by our tests."], "structure": {"cell": {"a": 7.334, "c": 7.071}, "sites": [["Cs", "1a", 0, 0, 0], ["Sr", "1d", "1/3", "2/3", 0.5], ["Y", "1f", "2/3", "1/3", 0.5], ["Cl", "6l", 0.3924, 0.024, 0.7176]], "relaxed_in": "r²SCAN+rVV10", "starting_structure": "a calculated one from the Alexandria database"}, "values": {"refractive_index_at_long_wavelengths": 1.59, "electronic_permittivity": 2.53, "refractive_index_at_589_nm": 1.61, "refractive_index_at_589_nm_by_polarisation": {"across c": 1.61, "along c": 1.6}, "birefringence_at_long_wavelengths": 0.009, "birefringence_at_589_nm": 0.01, "abbe_number": 45, "onset_of_direct_absorption_at_1_per_μm_eV": 6.96, "onset_above_band_gap_eV": 0.08, "onset_of_direct_absorption_at_10_per_μm_eV": 7.06, "direct_absorption_at_589_nm_per_μm": 0, "efficiency_of_an_ideal_solar_cell_0.5_μm_thick_by_direct_absorption_percent": 0.0}, "ground_state": {"method": "r²SCAN+rVV10", "program": "dft", "energy_above_hull_meV_per_atom": 62, "magnetic_order": "none"}, "notes_on_the_results": {"notes": ["Every transition is moved up by 0.93 eV, which makes the least direct gap 6.93 eV, as in HSE06. The band gap in HSE06 is 6.88 eV, and without phonons nothing is absorbed between the two.", "The transition across r²SCAN+rVV10's least direct gap, at M, is weak: its Kane energy 2|p|²/m is 0.01 eV, as a mean over polarisations (0.01 across c and 0.02 along c). The first transition at that point whose mean Kane energy is 1 eV or more lies 0.21 eV higher.", "The polarisations' onsets lie close together: their spread, from where one reaches 1 per μm to where all do, is 0.03 eV.", "Up to 14 eV, the mean ε₂, smoothed by 0.1 eV, has peaks of 4.7 at 7.4 eV, 3.8 at 9.5 eV and 2.1 at 12.8 eV."]}, "run_times": {"this_property": ["HSE06 single point with band energies (9 atoms, 3×3×3 k-mesh, bands at 5 k-points): 28 s on 16 vCPUs (Intel Xeon).", "r²SCAN+rVV10 single point with independent-particle optics (9 atoms, 4×4×4 k-mesh, 107 bands, k·p interpolation between the k-points): 30 s on 4 vCPUs (AMD EPYC).", "r²SCAN+rVV10 single point with independent-particle optics (9 atoms, 4×4×4 k-mesh, 1 k-point for the optics, 44 empty bands): 19 s on 4 vCPUs (AMD EPYC).", "Together these used 11 vCPU-minutes."]}}